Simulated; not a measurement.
{"formula": "La3SiBr3", "space_group": "I4_132", "property": "electric field gradients and quadrupole couplings", "method": {"name": "r²SCAN+rVV10", "program": "dft", "known_error": "In our tests on 74 crystals, 83 quadrupole couplings of various elements lay typically 10% from the measured ones, and within 25% four times in five, though small ones can be far off."}, "notes": ["The gradients are for atoms at rest. Vzz is the tensor's principal value of largest size. A coupling is the size of eQVzz/h, for the isotope's tabulated quadrupole moment Q (Stone, IAEA, INDC(NDS)-0833, 2021)."], "caution": "Some of these results are doubtful; see the notes after them.", "structure": {"cell": {"a": 12.17}, "sites": [["La", "24g", 0.125, 0.1163, 0.3663], ["Si", "8a", 0.125, 0.125, 0.125], ["Br", "24h", 0.125, 0.3821, 0.8679]], "relaxed_in": "r²SCAN+rVV10", "starting_structure": "a measured one from the Crystallography Open Database"}, "values": {"sites": {"La": {"Vzz_1e21_V_per_m2": 8.74, "asymmetry": 0.38, "isotope": "139La", "quadrupole_coupling_size_MHz": 43.5, "highest_NQR_line_MHz": 9.19}, "Si": {"Vzz_1e21_V_per_m2": -0.01}, "Br": {"Vzz_1e21_V_per_m2": 4.21, "asymmetry": 0.11, "Vzz_axis": "towards a neighbouring La", "isotope": "79Br", "quadrupole_coupling_size_MHz": 31.4, "highest_NQR_line_MHz": 15.8}}}, "ground_state": {"method": "r²SCAN+rVV10", "program": "dft", "energy_above_hull_meV_per_atom": 0, "magnetic_order": "none"}, "notes_on_the_results": {"notes": ["Among the atoms of Br, Vzz lies along 12 different directions.", "By Löwdin's projections, Br's p orbital along the axis of Vzz holds 1.75 electrons, and the two across it 1.80 each on average. These counts move charge from anions to cations, so they compare only between sites with like neighbours, and to about 0.03 electron. In our tests an imbalance of under 0.2 electron followed the gradient poorly.", "At La and Si, a coarser mesh of k-points may change the gradient by up to a quarter, or by 0.04 × 10²¹ V/m² where it is small.", "At Si the asymmetry comes out as 0.00. Only Vzz is given as a value, and it shows only that the gradient is near zero, since in a metal so small a one may be mostly the k-mesh's noise."]}, "run_times": {"this_property": ["r²SCAN+rVV10 single point with electric field gradients, 2 runs (28 atoms): 19 s (4×4×4 k-mesh) and 23 s (5×5×5 k-mesh) on 16 vCPUs (AMD EPYC).", "r²SCAN+rVV10 single point (28 atoms, 5×5×5 k-mesh): 38 s on 16 vCPUs (AMD EPYC).", "Together these used 21 vCPU-minutes."]}}